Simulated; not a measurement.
{"formula": "Ti4RuCu", "space_group": "P4/mmm", "property": "Mössbauer parameters", "of": {"nucleus": "99Ru"}, "method": {"name": "r²SCAN", "program": "dft", "known_error": "In our tests its isomer shifts missed 11 measured ones by 0.06 mm/s on average, of a range of 1.9."}, "notes": ["The parameters are for atoms at rest. Velocities are for the γ ray of 89.4 keV. The coupling is eQVzz, for the excited level's tabulated quadrupole moment Q of +231 mb (Stone, IAEA, INDC(NDS)-0833, 2021).", "The isomer shift is against Ru metal, from the density at the nucleus by a straight line that is fitted to the measured shifts of 11 sites. Four of those are complex ions, which we calculated in salts of our own choice. We haven't compared this nucleus's calculated couplings with measured ones."], "values": {"sites": {"Ru": {"isomer_shift_mm_per_s": 0.08, "quadrupole_coupling_mm_per_s": 0.15, "Vzz_1e21_V_per_m2": 2.0, "asymmetry": 0, "Vzz_axis": "along c"}}}, "structure": {"cell": {"a": 3.023, "c": 10.017}, "sites": [["Ti", "2g", 0, 0, 0.3357], ["Ti", "2h", 0.5, 0.5, 0.1535], ["Ru", "1a", 0, 0, 0], ["Cu", "1d", 0.5, 0.5, 0.5]], "relaxed_in": "r²SCAN", "starting_structure": "a calculated one from the Alexandria database"}, "ground_state": {"method": "r²SCAN", "program": "dft", "energy_above_hull_meV_per_atom": 29, "magnetic_order": "none"}, "notes_on_the_results": {"notes": ["By Löwdin's projections, Ru's d orbitals hold 7.49 electrons, and dxy + dx²−y² − (dxz + dyz)/2 − dz² is +0.02, with z along the axis of Vzz. These counts move charge from anions to cations, so they compare only between sites with like neighbours, and to about 0.03 electron. A positive imbalance makes Vzz more positive, but uneven p orbitals, which aren't counted, often outweigh it."]}, "run_times": {"this_property": ["r²SCAN single point with electric field gradients (6 atoms, 4,332 k-points): 15 s on 16 vCPUs (AMD EPYC).", "r²SCAN single point with electric field gradients (6 atoms, 2,048 k-points): 20 s on 4 vCPUs (AMD EPYC).", "r²SCAN single point (6 atoms, 972 k-points): 16 s on 4 vCPUs (AMD EPYC).", "Together these used 6.4 vCPU-minutes."]}}